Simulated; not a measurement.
{"formula": "RbNaSe", "space_group": "P4/nmm", "property": "spin–orbit splittings at the band edges", "method": {"name": "r²SCAN with spin–orbit coupling", "program": "dft", "known_error": "In our tests on 11 semiconductors with no atom heavier than tellurium, r²SCAN's split-off energies were typically 5% under the measured ones (in Carrier and Wei, arXiv:cond-mat/0403409), while its gaps are usually too narrow, and its spin splittings have had only one test against measurement (Sakano et al., arXiv:1205.3005)."}, "notes": ["The bands, and so the gap, were made self-consistent with spin–orbit coupling, with no atom moved.", "The crystal has an inversion, which with time reversal keeps every level twofold, so no band's spins are split.", "The remaining notes are on the crystal's structure and ground state.", "The gap in r²SCAN+rVV10 is typically 20 to 30% too narrow, by our tests."], "values": {"r²SCAN_gap_without_the_coupling_eV": 2.65, "r²SCAN_gap_with_the_coupling_eV": 2.53, "valence_top_at": "Z", "conduction_bottom_at": "Γ", "valence_spin_splitting_meV": 0, "valence_spin_splitting_coefficient_α_eV_Å": 0, "conduction_spin_splitting_meV": 0, "conduction_spin_splitting_coefficient_α_eV_Å": 0}, "structure": {"origin_choice": 2, "cell": {"a": 4.833, "c": 7.798}, "sites": [["Rb", "2c", 0.25, 0.25, 0.349], ["Na", "2a", 0.75, 0.25, 0], ["Se", "2c", 0.25, 0.25, 0.7911]], "relaxed_in": "r²SCAN+rVV10", "starting_structure": "a calculated one, made by putting other elements into a structure from the Materials Project or the Crystallography Open Database and relaxing it with the learned potential PET-OMat"}, "ground_state": {"method": "r²SCAN+rVV10", "program": "dft", "energy_above_hull_meV_per_atom": 0, "magnetic_order": "none"}, "notes_on_the_results": {"notes": ["Without the coupling, neither edge is a threefold level that lies clear of the other bands, so no split-off energy is given."]}, "run_times": {"this_property": ["r²SCAN single point, 2 runs (6 atoms): 5 s (75 k-points) and 8 s (216 k-points) on 4 vCPUs (Intel Xeon).", "r²SCAN single point with band energies, 2 runs (6 atoms, 75 k-points): 7 s (bands at 12 k-points) and 10 s (bands at 59 k-points) on 4 vCPUs (Intel Xeon).", "r²SCAN+SOC single point with band energies (6 atoms, 75 k-points, with a search for the band edges over many further k-points): 9 s on 16 vCPUs (Intel Xeon).", "Together these used 4.4 vCPU-minutes."]}}